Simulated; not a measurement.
{"formula": "CaZnGa6", "space_group": "P4/mmm", "property": "electric field gradients and quadrupole couplings", "method": {"name": "r²SCAN", "program": "dft", "known_error": "In our tests on 74 crystals, 83 quadrupole couplings of various elements lay typically 10% from the measured ones, and within 25% four times in five, though small ones can be far off."}, "notes": ["The gradients are for atoms at rest. Vzz is the tensor's principal value of largest size. A coupling is the size of eQVzz/h, for the isotope's tabulated quadrupole moment Q (Stone, IAEA, INDC(NDS)-0833, 2021). A site's number counts its element's sites in the structure's order."], "caution": "Some of these results are doubtful; see the notes after them.", "structure": {"cell": {"a": 4.481, "c": 7.633}, "sites": [["Ca", "1a", 0, 0, 0], ["Zn", "1b", 0, 0, 0.5], ["Ga", "2h", 0.5, 0.5, 0.1591], ["Ga", "4i", 0, 0.5, 0.3262]], "relaxed_in": "r²SCAN", "starting_structure": "a calculated one from the Alexandria database"}, "values": {"sites": {"Ca": {"Vzz_1e21_V_per_m2": 0.04}, "Zn": {"Vzz_1e21_V_per_m2": null}, "Ga1": {"Vzz_1e21_V_per_m2": -3.18, "asymmetry": 0.0, "Vzz_axis": "along c (towards a neighbouring Ga)", "isotope": "69Ga", "quadrupole_coupling_size_MHz": 13.2, "highest_NQR_line_MHz": 6.58}, "Ga2": {"Vzz_1e21_V_per_m2": -3.98, "asymmetry": 0.15, "Vzz_axis": "along c (towards a neighbouring Ga)", "isotope": "69Ga", "quadrupole_coupling_size_MHz": 16.5, "highest_NQR_line_MHz": 8.27}}}, "ground_state": {"method": "r²SCAN", "program": "dft", "energy_above_hull_meV_per_atom": 19, "magnetic_order": "none"}, "notes_on_the_results": {"notes": ["In 10²¹ V/m², Vzz comes out as +0.61 (asymmetry 0.00) at Zn. That isn't given as a value, since it changes much with the k-points.", "By Löwdin's projections, Ga1's p orbital along the axis of Vzz holds 0.79 electrons, and the two across it 0.78 each on average; Ga2's p orbital along the axis of Vzz holds 0.78 electrons, and the two across it 0.71 each on average. These counts move charge from anions to cations, so they compare only between sites with like neighbours, and to about 0.03 electron. In our tests an imbalance of under 0.2 electron followed the gradient poorly.", "At Ca, a coarser mesh of k-points may change the gradient by up to a quarter, or by 0.04 × 10²¹ V/m² where it is small.", "At Ca the asymmetry comes out as 0.00, and 43Ca's coupling and highest NQR line as 0.037 and 0.008 MHz. Only Vzz is given as a value, and it shows only that the gradient is near zero, since in a metal so small a one may be mostly the k-mesh's noise."]}, "run_times": {"this_property": ["r²SCAN single point with electric field gradients (8 atoms, 2,592 k-points): 15 s on 16 vCPUs (AMD EPYC).", "r²SCAN single point with electric field gradients (8 atoms, 1,210 k-points): 15 s on 4 vCPUs (AMD EPYC).", "r²SCAN single point (8 atoms, 576 k-points): 23 s on 4 vCPUs (AMD EPYC).", "Together these used 6.5 vCPU-minutes."]}}